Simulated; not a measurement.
{"material": "amorphous In₀.₅Ta₀.₅O₁.₇₁N₀.₁₉ on 4H-SiC", "family": "amorphous insulators on GaN and silicon carbide", "design": {"channel": "4H-SiC", "host": "In", "guest": "Ta", "share": 0.5, "nitrogen": 0.1}, "what": "one periodic stack of amorphous In₀.₅Ta₀.₅O₁.₇₁N₀.₁₉ and 4H-SiC(0001), with two interfaces", "formula": "In17Ta17C120H24N8O68Si120", "method": "Quenched from the melt with the learned potential PET-MAD, and partly relaxed in r²SCAN with the channel's inner planes held. The barriers use this stack's line-up, HSE06 edges for the channel, and dielectric-dependent PBE0 edges for the vibrating glass. The channel is two mirrored halves, whose backs are capped with hydrogen and face each other across a gap.", "check_against_measurements": {"summary": "Barriers for holes were compared with 18 photoemission values from three groups, mostly of simple oxides on GaN. A change of insulator within one group's values was 0.63 eV off, against 1.03 eV for predicting no change, but among the metal oxides alone it was hardly better than predicting no change. Barriers for electrons failed the same check (1.6 eV off, no better than no change), and oxynitrides, the interface's own dipole and the other properties are unchecked.", "properties": {"barrier for holes": {"bar": "missed, with an error in a change of 0.63 eV, where 0.5 was allowed and predicting no change gives 1.03", "least_change_taken_as_resolved": "0.65 eV"}}, "failed": {"barrier for electrons": "an error in a change of 1.63 eV, against a bar of 0.50 and 1.60 for predicting no change"}}, "caveats": ["By our own rule, a cell is partly crystallised if its cations' strongest Bragg peak is over half a perfect crystal's. Glassy ones have 0.15 to 0.4 of it, and some lie between.", "The hybrid's gaps of these glasses can miss those of real films by about 2 eV either way. Silica's is 9.9 eV against a measured 8.9 (Afanas'ev and Stesmans, 2000), and MgO's barriers on GaN are 2.3 eV for holes and 0.1 for electrons, against a measured 1.2 and 2.8 (Supardan and colleagues, 2019)."], "caution": "Some of these results are doubtful; see the notes after them.", "quench_ps": 13.8, "partly_crystallised": false, "strongest_bragg_peak_of_the_cations": 0.25, "barriers_ev": {"electrons": -0.831, "holes": 1.843}, "r2scan_gap_at_one_k_point_ev": 1.154, "largest_force_left_ev_angstrom": 0.413, "structure_from_learned_potential": {"lattice_angstrom": [[9.228, 5.328, 0.0], [-9.228, 5.328, 0.0], [0.0, 0.0, 44.695]], "sites_fractional": [["Si", 0.9976, 0.5057, 0.6142], ["Si", 0.1757, 0.8342, 0.6139], ["Si", 0.006, 0.0026, 0.6148], ["Si", 0.1719, 0.3361, 0.613], ["Si", 0.3312, 0.6652, 0.6137], ["Si", 0.3385, 0.1708, 0.6137], ["Si", 0.5014, 0.5056, 0.6108], ["Si", 0.6703, 0.8438, 0.6152], ["Si", 0.5048, 0.0031, 0.614], ["Si", 0.6627, 0.3324, 0.6122], ["Si", 0.831, 0.6691, 0.6122], ["Si", 0.8371, 0.1715, 0.6127], ["C", 0.1673, 0.6667, 0.5989], ["C", 0.3381, 0.0036, 0.5995], ["C", 0.1704, 0.1683, 0.5994], ["C", 0.3339, 0.5032, 0.5978], ["C", 0.4995, 0.8339, 0.6001], ["C", 0.5001, 0.3365, 0.5981], ["C", 0.6684, 0.6753, 0.599], ["C", 0.8388, 0.0042, 0.5996], ["C", 0.6687, 0.1687, 0.5985], ["C", 0.8301, 0.5005, 0.5988], ["C", 0.0047, 0.834, 0.6003], ["C", 0.0036, 0.3391, 0.6002], ["Si", 0.1667, 0.6665, 0.557], ["Si", 0.3341, 0.0005, 0.5573], ["Si", 0.1672, 0.1667, 0.5573], ["Si", 0.333, 0.5007, 0.5564], ["Si", 0.4998, 0.8332, 0.5575], ["Si", 0.4996, 0.3334, 0.5565], ["Si", 0.6671, 0.669, 0.5569], ["Si", 0.8343, 0.0004, 0.5574], ["Si", 0.6667, 0.1667, 0.5568], ["Si", 0.8328, 0.4999, 0.5569], ["Si", 0.0011, 0.8336, 0.5575], ["Si", 0.0007, 0.3345, 0.5574], ["C", 0.1667, 0.5, 0.5428], ["C", 0.3333, 0.8333, 0.5428], ["C", 0.1667, 1.0, 0.5428], ["C", 0.3333, 0.3333, 0.5428], ["C", 0.5, 0.6667, 0.5428], ["C", 0.5, 0.1667, 0.5428], ["C", 0.6667, 0.5, 0.5428], ["C", 0.8333, 0.8333, 0.5428], ["C", 0.6667, 1.0, 0.5428], ["C", 0.8333, 0.3333, 0.5428], ["C", 0.0, 0.6667, 0.5428], ["C", 0.0, 0.1667, 0.5428], ["Si", 0.1667, 0.5, 0.5005], ["Si", 0.3333, 0.8333, 0.5005], ["Si", 0.1667, 1.0, 0.5005], ["Si", 0.3333, 0.3333, 0.5005], ["Si", 0.5, 0.6667, 0.5005], ["Si", 0.5, 0.1667, 0.5005], ["Si", 0.6667, 0.5, 0.5005], ["Si", 0.8333, 0.8333, 0.5005], ["Si", 0.6667, 1.0, 0.5005], ["Si", 0.8333, 0.3333, 0.5005], ["Si", 0.0, 0.6667, 0.5005], ["Si", 0.0, 0.1667, 0.5005], ["C", 0.1667, 0.6667, 0.4864], ["C", 0.3333, 0.0, 0.4864], ["C", 0.1667, 0.1667, 0.4864], ["C", 0.3333, 0.5, 0.4864], ["C", 0.5, 0.8333, 0.4864], ["C", 0.5, 0.3333, 0.4864], ["C", 0.6667, 0.6667, 0.4864], ["C", 0.8333, 0.0, 0.4864], ["C", 0.6667, 0.1667, 0.4864], ["C", 0.8333, 0.5, 0.4864], ["C", 0.0, 0.8333, 0.4864], ["C", 0.0, 0.3333, 0.4864], ["Si", 0.1667, 0.6667, 0.4441], ["Si", 0.3333, 0.0, 0.4441], ["Si", 0.1667, 0.1667, 0.4441], ["Si", 0.3333, 0.5, 0.4441], ["Si", 0.5, 0.8333, 0.4441], ["Si", 0.5, 0.3333, 0.4441], ["Si", 0.6667, 0.6667, 0.4441], ["Si", 0.8333, 0.0, 0.4441], ["Si", 0.6667, 0.1667, 0.4441], ["Si", 0.8333, 0.5, 0.4441], ["Si", 0.0, 0.8333, 0.4441], ["Si", 0.0, 0.3333, 0.4441], ["C", 1.0, 0.5, 0.4302], ["C", 0.1667, 0.8333, 0.4302], ["C", 0.0, 0.0, 0.4302], ["C", 0.1667, 0.3333, 0.4302], ["C", 0.3333, 0.6667, 0.4302], ["C", 0.3333, 0.1667, 0.4302], ["C", 0.5, 0.5, 0.4302], ["C", 0.6667, 0.8333, 0.4302], ["C", 0.5, 1.0, 0.4302], ["C", 0.6667, 0.3333, 0.4302], ["C", 0.8333, 0.6667, 0.4302], ["C", 0.8333, 0.1667, 0.4302], ["Si", 1.0, 0.5, 0.3878], ["Si", 0.1667, 0.8333, 0.3878], ["Si", 0.0, 0.0, 0.3878], ["Si", 0.1667, 0.3333, 0.3878], ["Si", 0.3333, 0.6667, 0.3878], ["Si", 0.3333, 0.1667, 0.3878], ["Si", 0.5, 0.5, 0.3878], ["Si", 0.6667, 0.8333, 0.3878], ["Si", 0.5, 1.0, 0.3878], ["Si", 0.6667, 0.3333, 0.3878], ["Si", 0.8333, 0.6667, 0.3878], ["Si", 0.8333, 0.1667, 0.3878], ["C", 0.1667, 0.6667, 0.3737], ["C", 0.3333, 0.0, 0.3737], ["C", 0.1667, 0.1667, 0.3737], ["C", 0.3333, 0.5, 0.3737], ["C", 0.5, 0.8333, 0.3737], ["C", 0.5, 0.3333, 0.3737], ["C", 0.6667, 0.6667, 0.3737], ["C", 0.8333, 0.0, 0.3737], ["C", 0.6667, 0.1667, 0.3737], ["C", 0.8333, 0.5, 0.3737], ["C", 0.0, 0.8333, 0.3737], ["C", 0.0, 0.3333, 0.3737], ["H", 0.1667, 0.6667, 0.3497], ["H", 0.3333, 0.0, 0.3497], ["H", 0.1667, 0.1667, 0.3497], ["H", 0.3333, 0.5, 0.3497], ["H", 0.5, 0.8333, 0.3497], ["H", 0.5, 0.3333, 0.3497], ["H", 0.6667, 0.6667, 0.3497], ["H", 0.8333, 0.0, 0.3497], ["H", 0.6667, 0.1667, 0.3497], ["H", 0.8333, 0.5, 0.3497], ["H", 0.0, 0.8333, 0.3497], ["H", 0.0, 0.3333, 0.3497], ["Si", 0.9975, 0.5042, 0.9996], ["Si", 0.1655, 0.8353, 0.9982], ["Si", 0.0017, 0.0057, 0.9995], ["Si", 0.165, 0.3358, 0.9996], ["Si", 0.3321, 0.6699, 0.9994], ["Si", 0.3322, 0.1701, 0.9992], ["Si", 0.4941, 0.5013, 0.999], ["Si", 0.6652, 0.8339, 0.9995], ["Si", 0.4994, 0.0036, 0.999], ["Si", 0.6614, 0.3358, 0.0005], ["Si", 0.8285, 0.6657, 0.0002], ["Si", 0.8319, 0.1699, 0.9994], ["C", 0.1647, 0.6694, 0.0139], ["C", 0.3322, 0.0017, 0.0134], ["C", 0.1658, 0.1692, 0.0146], ["C", 0.3304, 0.5022, 0.0144], ["C", 0.5007, 0.8372, 0.0137], ["C", 0.4967, 0.3365, 0.0144], ["C", 0.6632, 0.6674, 0.0139], ["C", 0.832, 0.0023, 0.0133], ["C", 0.6656, 0.1688, 0.014], ["C", 0.8306, 0.5015, 0.0148], ["C", 0.9979, 0.8353, 0.0131], ["C", 0.9974, 0.3358, 0.0136], ["Si", 0.1663, 0.6672, 0.0558], ["Si", 0.3331, 0.0001, 0.0556], ["Si", 0.1668, 0.1671, 0.0561], ["Si", 0.3328, 0.5001, 0.056], ["Si", 0.5001, 0.834, 0.0558], ["Si", 0.4992, 0.334, 0.0561], ["Si", 0.6658, 0.6665, 0.056], ["Si", 0.8331, 0.0005, 0.0558], ["Si", 0.6665, 0.1669, 0.056], ["Si", 0.833, 0.5003, 0.0563], ["Si", 0.0, 0.8338, 0.0556], ["Si", 0.9996, 0.3339, 0.0559], ["C", 0.1667, 0.5, 0.0703], ["C", 0.3333, 0.8333, 0.0703], ["C", 0.1667, 1.0, 0.0703], ["C", 0.3333, 0.3333, 0.0703], ["C", 0.5, 0.6667, 0.0703], ["C", 0.5, 0.1667, 0.0703], ["C", 0.6667, 0.5, 0.0703], ["C", 0.8333, 0.8333, 0.0703], ["C", 0.6667, 1.0, 0.0703], ["C", 0.8333, 0.3333, 0.0703], ["C", 0.0, 0.6667, 0.0703], ["C", 0.0, 0.1667, 0.0703], ["Si", 0.1667, 0.5, 0.1127], ["Si", 0.3333, 0.8333, 0.1127], ["Si", 0.1667, 1.0, 0.1127], ["Si", 0.3333, 0.3333, 0.1127], ["Si", 0.5, 0.6667, 0.1127], ["Si", 0.5, 0.1667, 0.1127], ["Si", 0.6667, 0.5, 0.1127], ["Si", 0.8333, 0.8333, 0.1127], ["Si", 0.6667, 1.0, 0.1127], ["Si", 0.8333, 0.3333, 0.1127], ["Si", 0.0, 0.6667, 0.1127], ["Si", 0.0, 0.1667, 0.1127], ["C", 0.1667, 0.6667, 0.1268], ["C", 0.3333, 0.0, 0.1268], ["C", 0.1667, 0.1667, 0.1268], ["C", 0.3333, 0.5, 0.1268], ["C", 0.5, 0.8333, 0.1268], ["C", 0.5, 0.3333, 0.1268], ["C", 0.6667, 0.6667, 0.1268], ["C", 0.8333, 0.0, 0.1268], ["C", 0.6667, 0.1667, 0.1268], ["C", 0.8333, 0.5, 0.1268], ["C", 0.0, 0.8333, 0.1268], ["C", 0.0, 0.3333, 0.1268], ["Si", 0.1667, 0.6667, 0.169], ["Si", 0.3333, 0.0, 0.169], ["Si", 0.1667, 0.1667, 0.169], ["Si", 0.3333, 0.5, 0.169], ["Si", 0.5, 0.8333, 0.169], ["Si", 0.5, 0.3333, 0.169], ["Si", 0.6667, 0.6667, 0.169], ["Si", 0.8333, 0.0, 0.169], ["Si", 0.6667, 0.1667, 0.169], ["Si", 0.8333, 0.5, 0.169], ["Si", 0.0, 0.8333, 0.169], ["Si", 0.0, 0.3333, 0.169], ["C", 1.0, 0.5, 0.183], ["C", 0.1667, 0.8333, 0.183], ["C", 0.0, 0.0, 0.183], ["C", 0.1667, 0.3333, 0.183], ["C", 0.3333, 0.6667, 0.183], ["C", 0.3333, 0.1667, 0.183], ["C", 0.5, 0.5, 0.183], ["C", 0.6667, 0.8333, 0.183], ["C", 0.5, 1.0, 0.183], ["C", 0.6667, 0.3333, 0.183], ["C", 0.8333, 0.6667, 0.183], ["C", 0.8333, 0.1667, 0.183], ["Si", 1.0, 0.5, 0.2253], ["Si", 0.1667, 0.8333, 0.2253], ["Si", 0.0, 0.0, 0.2253], ["Si", 0.1667, 0.3333, 0.2253], ["Si", 0.3333, 0.6667, 0.2253], ["Si", 0.3333, 0.1667, 0.2253], ["Si", 0.5, 0.5, 0.2253], ["Si", 0.6667, 0.8333, 0.2253], ["Si", 0.5, 1.0, 0.2253], ["Si", 0.6667, 0.3333, 0.2253], ["Si", 0.8333, 0.6667, 0.2253], ["Si", 0.8333, 0.1667, 0.2253], ["C", 0.1667, 0.6667, 0.2394], ["C", 0.3333, 0.0, 0.2394], ["C", 0.1667, 0.1667, 0.2394], ["C", 0.3333, 0.5, 0.2394], ["C", 0.5, 0.8333, 0.2394], ["C", 0.5, 0.3333, 0.2394], ["C", 0.6667, 0.6667, 0.2394], ["C", 0.8333, 0.0, 0.2394], ["C", 0.6667, 0.1667, 0.2394], ["C", 0.8333, 0.5, 0.2394], ["C", 0.0, 0.8333, 0.2394], ["C", 0.0, 0.3333, 0.2394], ["H", 0.1667, 0.6667, 0.2634], ["H", 0.3333, 0.0, 0.2634], ["H", 0.1667, 0.1667, 0.2634], ["H", 0.3333, 0.5, 0.2634], ["H", 0.5, 0.8333, 0.2634], ["H", 0.5, 0.3333, 0.2634], ["H", 0.6667, 0.6667, 0.2634], ["H", 0.8333, 0.0, 0.2634], ["H", 0.6667, 0.1667, 0.2634], ["H", 0.8333, 0.5, 0.2634], ["H", 0.0, 0.8333, 0.2634], ["H", 0.0, 0.3333, 0.2634], ["Ta", 0.9431, 0.8387, 0.7502], ["In", 0.5998, 0.0629, 0.8769], ["O", 0.6392, 0.3204, 0.6484], ["O", 0.4726, 0.6541, 0.9116], ["N", 0.332, 0.6688, 0.9621], ["O", 0.2127, 0.0501, 0.9098], ["O", 0.897, 0.897, 0.8539], ["O", 0.3136, 0.6479, 0.6509], ["O", 0.6711, 0.8346, 0.9622], ["O", 0.5664, 1.0, 0.7558], ["N", 0.7037, 0.488, 0.7908], ["In", 0.4319, 0.1152, 0.93], ["O", 0.6954, 0.1625, 0.8365], ["Ta", 0.9019, 0.2566, 0.8274], ["N", 0.3252, 0.174, 0.9617], ["N", 0.633, 0.2444, 0.9038], ["In", 0.0423, 0.5286, 0.8766], ["O", 0.5224, 0.2789, 0.7382], ["O", 0.0142, 0.1647, 0.823], ["O", 0.1905, 0.487, 0.6966], ["N", 0.1691, 0.3358, 0.9618], ["O", 0.4887, 0.6068, 0.7579], ["Ta", 0.5491, 0.9793, 0.804], ["O", 0.0007, 0.5392, 0.7088], ["O", 0.1681, 0.5334, 0.7569], ["O", 0.9982, 0.6969, 0.7634], ["O", 0.6777, 0.9179, 0.7102], ["In", 0.221, 0.746, 0.7604], ["O", 0.3489, 0.0734, 0.7021], ["O", 0.8822, 0.816, 0.9151], ["In", 0.4404, 0.6153, 0.8588], ["O", 0.163, 0.8354, 0.962], ["O", 0.8799, 0.1926, 0.7056], ["O", 0.8802, 0.5086, 0.9087], ["O", 0.9433, 0.3101, 0.8671], ["O", 0.0172, 0.0036, 0.6507], ["O", 0.0046, 0.9407, 0.7893], ["O", 0.9849, 0.432, 0.8085], ["O", 0.248, 0.6786, 0.8609], ["Ta", 0.1786, 0.6693, 0.6816], ["In", 0.2837, 0.434, 0.7706], ["O", 0.811, 0.6597, 0.6486], ["N", 0.3465, 0.3119, 0.7969], ["Ta", 0.8744, 0.5771, 0.6782], ["O", 0.2087, 0.8342, 0.6499], ["In", 0.7929, 0.084, 0.7463], ["O", 0.5285, 0.0129, 0.6503], ["O", 0.6769, 0.8794, 0.6511], ["O", 0.3535, 0.1693, 0.6504], ["O", 0.3949, 0.9367, 0.8996], ["In", 0.831, 0.9371, 0.8128], ["Ta", 0.6948, 0.421, 0.8792], ["O", 0.8301, 0.1718, 0.6492], ["Ta", 0.2911, 0.5066, 0.935], ["In", 0.835, 0.0042, 0.9346], ["O", 0.983, 0.5069, 0.9634], ["In", 0.9216, 0.5896, 0.8077], ["O", 0.0116, 0.1033, 0.9051], ["O", 0.666, 0.96, 0.9068], ["O", 0.8519, 0.3472, 0.7492], ["O", 0.4325, 0.9742, 0.8402], ["Ta", 0.5321, 0.3256, 0.8055], ["O", 0.8305, 0.1706, 0.962], ["O", 0.087, 0.2709, 0.7494], ["In", 0.9975, 0.7, 0.9348], ["O", 0.7772, 0.8774, 0.7602], ["Ta", 0.2376, 0.8496, 0.8548], ["O", 0.117, 0.7675, 0.8222], ["O", 0.198, 0.345, 0.6488], ["O", 0.6378, 0.537, 0.8958], ["N", 0.9858, 0.5288, 0.6519], ["O", 0.0074, 0.0259, 0.963], ["O", 0.6215, 0.8722, 0.8248], ["O", 0.3049, 0.3515, 0.9118], ["In", 0.1501, 0.983, 0.6803], ["O", 0.0846, 0.7852, 0.8871], ["O", 0.4939, 0.5102, 0.6466], ["O", 0.8184, 0.6581, 0.9637], ["O", 0.1532, 0.5139, 0.9124], ["O", 0.0375, 0.7571, 0.6902], ["Ta", 0.6895, 0.039, 0.6765], ["O", 0.6493, 0.3297, 0.9647], ["Ta", 0.3508, 0.4734, 0.6768], ["Ta", 0.623, 0.7242, 0.73], ["O", 0.1877, 0.0156, 0.8517], ["O", 0.5121, 0.1502, 0.79], ["O", 0.0422, 0.9714, 0.7218], ["O", 0.5028, 0.0072, 0.9623], ["O", 0.4958, 0.6413, 0.6972], ["Ta", 0.0259, 0.9433, 0.8853], ["O", 0.3949, 0.3445, 0.6956], ["O", 0.3847, 0.8131, 0.7921], ["O", 0.2906, 0.7801, 0.7127], ["O", 0.5991, 0.1343, 0.7009], ["N", 0.773, 0.6754, 0.7273], ["Ta", 0.0161, 0.3758, 0.7276], ["O", 0.5529, 0.3376, 0.8473], ["O", 0.2718, 0.9662, 0.7578], ["O", 0.7806, 0.1, 0.7922], ["In", 0.6565, 0.6539, 0.9338], ["Ta", 0.511, 0.2533, 0.6837], ["In", 0.7388, 0.4641, 0.745], ["O", 0.6993, 0.4274, 0.6975], ["In", 0.8084, 0.3328, 0.9388], ["O", 0.8574, 0.5211, 0.8523], ["Ta", 0.1877, 0.1892, 0.9353], ["In", 0.467, 0.8368, 0.9317], ["O", 0.489, 0.5114, 0.9627], ["Ta", 0.4511, 0.0798, 0.7408], ["In", 0.1756, 0.1132, 0.8124]]}, "structure_after_r2scan": {"lattice_angstrom": [[9.228, 5.328, 0.0], [-9.228, 5.328, 0.0], [0.0, 0.0, 44.695]], "sites_fractional": [["Si", 0.998, 0.5001, 0.6132], ["Si", 0.1736, 0.8299, 0.6138], ["Si", 0.0053, 0.9987, 0.6149], ["Si", 0.1719, 0.3316, 0.6127], ["Si", 0.3295, 0.6616, 0.6139], ["Si", 0.3379, 0.1668, 0.6115], ["Si", 0.5008, 0.5024, 0.6106], ["Si", 0.6688, 0.8393, 0.6146], ["Si", 0.505, 0.003, 0.614], ["Si", 0.6662, 0.333, 0.6109], ["Si", 0.8313, 0.665, 0.6126], ["Si", 0.8361, 0.1676, 0.6127], ["C", 0.167, 0.6638, 0.5989], ["C", 0.3368, 0.9989, 0.5992], ["C", 0.1689, 0.1643, 0.599], ["C", 0.3336, 0.5005, 0.5981], ["C", 0.4985, 0.832, 0.6008], ["C", 0.5012, 0.335, 0.5978], ["C", 0.6684, 0.6718, 0.5995], ["C", 0.8378, 0.0007, 0.5999], ["C", 0.6692, 0.1671, 0.5985], ["C", 0.8324, 0.4995, 0.5982], ["C", 0.0034, 0.8309, 0.6005], ["C", 0.0032, 0.334, 0.6002], ["Si", 0.1667, 0.6661, 0.5569], ["Si", 0.3339, 0.9993, 0.5569], ["Si", 0.1667, 0.1659, 0.5569], ["Si", 0.3329, 0.5003, 0.5564], ["Si", 0.4993, 0.8328, 0.5576], ["Si", 0.5, 0.3335, 0.5561], ["Si", 0.6672, 0.6684, 0.5569], ["Si", 0.8343, 0.9999, 0.5573], ["Si", 0.6669, 0.1664, 0.5566], ["Si", 0.8333, 0.5, 0.5564], ["Si", 0.0009, 0.8329, 0.5575], ["Si", 0.0006, 0.3335, 0.5572], ["C", 0.1667, 0.5, 0.5428], ["C", 0.3333, 0.8333, 0.5428], ["C", 0.1667, 1.0, 0.5428], ["C", 0.3333, 0.3333, 0.5428], ["C", 0.5, 0.6667, 0.5428], ["C", 0.5, 0.1667, 0.5428], ["C", 0.6667, 0.5, 0.5428], ["C", 0.8333, 0.8333, 0.5428], ["C", 0.6667, 1.0, 0.5428], ["C", 0.8333, 0.3333, 0.5428], ["C", 0.0, 0.6667, 0.5428], ["C", 0.0, 0.1667, 0.5428], ["Si", 0.1667, 0.5, 0.5005], ["Si", 0.3333, 0.8333, 0.5005], ["Si", 0.1667, 1.0, 0.5005], ["Si", 0.3333, 0.3333, 0.5005], ["Si", 0.5, 0.6667, 0.5005], ["Si", 0.5, 0.1667, 0.5005], ["Si", 0.6667, 0.5, 0.5005], ["Si", 0.8333, 0.8333, 0.5005], ["Si", 0.6667, 1.0, 0.5005], ["Si", 0.8333, 0.3333, 0.5005], ["Si", 0.0, 0.6667, 0.5005], ["Si", 0.0, 0.1667, 0.5005], ["C", 0.1667, 0.6667, 0.4864], ["C", 0.3333, 0.0, 0.4864], ["C", 0.1667, 0.1667, 0.4864], ["C", 0.3333, 0.5, 0.4864], ["C", 0.5, 0.8333, 0.4864], ["C", 0.5, 0.3333, 0.4864], ["C", 0.6667, 0.6667, 0.4864], ["C", 0.8333, 0.0, 0.4864], ["C", 0.6667, 0.1667, 0.4864], ["C", 0.8333, 0.5, 0.4864], ["C", 0.0, 0.8333, 0.4864], ["C", 0.0, 0.3333, 0.4864], ["Si", 0.1667, 0.6667, 0.4441], ["Si", 0.3333, 0.0, 0.4441], ["Si", 0.1667, 0.1667, 0.4441], ["Si", 0.3333, 0.5, 0.4441], ["Si", 0.5, 0.8333, 0.4441], ["Si", 0.5, 0.3333, 0.4441], ["Si", 0.6667, 0.6667, 0.4441], ["Si", 0.8333, 0.0, 0.4441], ["Si", 0.6667, 0.1667, 0.4441], ["Si", 0.8333, 0.5, 0.4441], ["Si", 0.0, 0.8333, 0.4441], ["Si", 0.0, 0.3333, 0.4441], ["C", 1.0, 0.5, 0.4302], ["C", 0.1667, 0.8333, 0.4302], ["C", 0.0, 0.0, 0.4302], ["C", 0.1667, 0.3333, 0.4302], ["C", 0.3333, 0.6667, 0.4302], ["C", 0.3333, 0.1667, 0.4302], ["C", 0.5, 0.5, 0.4302], ["C", 0.6667, 0.8333, 0.4302], ["C", 0.5, 1.0, 0.4302], ["C", 0.6667, 0.3333, 0.4302], ["C", 0.8333, 0.6667, 0.4302], ["C", 0.8333, 0.1667, 0.4302], ["Si", 1.0, 0.5, 0.3878], ["Si", 0.1667, 0.8333, 0.3878], ["Si", 0.0, 0.0, 0.3878], ["Si", 0.1667, 0.3333, 0.3878], ["Si", 0.3333, 0.6667, 0.3878], ["Si", 0.3333, 0.1667, 0.3878], ["Si", 0.5, 0.5, 0.3878], ["Si", 0.6667, 0.8333, 0.3878], ["Si", 0.5, 1.0, 0.3878], ["Si", 0.6667, 0.3333, 0.3878], ["Si", 0.8333, 0.6667, 0.3878], ["Si", 0.8333, 0.1667, 0.3878], ["C", 0.1667, 0.6667, 0.3737], ["C", 0.3333, 0.0, 0.3737], ["C", 0.1667, 0.1667, 0.3737], ["C", 0.3333, 0.5, 0.3737], ["C", 0.5, 0.8333, 0.3737], ["C", 0.5, 0.3333, 0.3737], ["C", 0.6667, 0.6667, 0.3737], ["C", 0.8333, 0.0, 0.3737], ["C", 0.6667, 0.1667, 0.3737], ["C", 0.8333, 0.5, 0.3737], ["C", 0.0, 0.8333, 0.3737], ["C", 0.0, 0.3333, 0.3737], ["H", 0.1667, 0.6667, 0.3497], ["H", 0.3333, 0.0, 0.3497], ["H", 0.1667, 0.1667, 0.3497], ["H", 0.3333, 0.5, 0.3497], ["H", 0.5, 0.8333, 0.3497], ["H", 0.5, 0.3333, 0.3497], ["H", 0.6667, 0.6667, 0.3497], ["H", 0.8333, 0.0, 0.3497], ["H", 0.6667, 0.1667, 0.3497], ["H", 0.8333, 0.5, 0.3497], ["H", 0.0, 0.8333, 0.3497], ["H", 0.0, 0.3333, 0.3497], ["Si", 0.9964, 0.4996, 0.0005], ["Si", 0.1661, 0.8321, 0.9987], ["Si", 0.0009, 0.0013, 0.0001], ["Si", 0.1637, 0.331, 0.0002], ["Si", 0.3314, 0.6649, 0.0001], ["Si", 0.3314, 0.166, 0.9998], ["Si", 0.4943, 0.4977, 0.9993], ["Si", 0.6649, 0.8297, 1.0], ["Si", 0.4997, 0.0008, 0.0001], ["Si", 0.6606, 0.3327, 0.001], ["Si", 0.829, 0.662, 0.0008], ["Si", 0.8311, 0.1663, 0.0], ["C", 0.1647, 0.666, 0.0139], ["C", 0.3323, 0.999, 0.0135], ["C", 0.165, 0.1655, 0.0146], ["C", 0.3301, 0.4979, 0.0144], ["C", 0.5002, 0.8335, 0.0136], ["C", 0.4958, 0.3334, 0.0143], ["C", 0.6631, 0.664, 0.0137], ["C", 0.8315, 0.9987, 0.0131], ["C", 0.6657, 0.1667, 0.0141], ["C", 0.8302, 0.498, 0.015], ["C", 0.9981, 0.8323, 0.0131], ["C", 0.9972, 0.332, 0.0137], ["Si", 0.1662, 0.6665, 0.0561], ["Si", 0.333, 0.9996, 0.0559], ["Si", 0.1667, 0.1665, 0.0564], ["Si", 0.3327, 0.4992, 0.0563], ["Si", 0.5001, 0.8334, 0.0561], ["Si", 0.4989, 0.3335, 0.0563], ["Si", 0.6656, 0.6658, 0.0562], ["Si", 0.8329, 0.9998, 0.0561], ["Si", 0.6667, 0.1667, 0.0563], ["Si", 0.8328, 0.4996, 0.0566], ["Si", 0.0, 0.8332, 0.0559], ["Si", 0.9995, 0.3332, 0.0562], ["C", 0.1667, 0.5, 0.0703], ["C", 0.3333, 0.8333, 0.0703], ["C", 0.1667, 1.0, 0.0703], ["C", 0.3333, 0.3333, 0.0703], ["C", 0.5, 0.6667, 0.0703], ["C", 0.5, 0.1667, 0.0703], ["C", 0.6667, 0.5, 0.0703], ["C", 0.8333, 0.8333, 0.0703], ["C", 0.6667, 1.0, 0.0703], ["C", 0.8333, 0.3333, 0.0703], ["C", 0.0, 0.6667, 0.0703], ["C", 0.0, 0.1667, 0.0703], ["Si", 0.1667, 0.5, 0.1127], ["Si", 0.3333, 0.8333, 0.1127], ["Si", 0.1667, 1.0, 0.1127], ["Si", 0.3333, 0.3333, 0.1127], ["Si", 0.5, 0.6667, 0.1127], ["Si", 0.5, 0.1667, 0.1127], ["Si", 0.6667, 0.5, 0.1127], ["Si", 0.8333, 0.8333, 0.1127], ["Si", 0.6667, 1.0, 0.1127], ["Si", 0.8333, 0.3333, 0.1127], ["Si", 0.0, 0.6667, 0.1127], ["Si", 0.0, 0.1667, 0.1127], ["C", 0.1667, 0.6667, 0.1268], ["C", 0.3333, 0.0, 0.1268], ["C", 0.1667, 0.1667, 0.1268], ["C", 0.3333, 0.5, 0.1268], ["C", 0.5, 0.8333, 0.1268], ["C", 0.5, 0.3333, 0.1268], ["C", 0.6667, 0.6667, 0.1268], ["C", 0.8333, 0.0, 0.1268], ["C", 0.6667, 0.1667, 0.1268], ["C", 0.8333, 0.5, 0.1268], ["C", 0.0, 0.8333, 0.1268], ["C", 0.0, 0.3333, 0.1268], ["Si", 0.1667, 0.6667, 0.169], ["Si", 0.3333, 0.0, 0.169], ["Si", 0.1667, 0.1667, 0.169], ["Si", 0.3333, 0.5, 0.169], ["Si", 0.5, 0.8333, 0.169], ["Si", 0.5, 0.3333, 0.169], ["Si", 0.6667, 0.6667, 0.169], ["Si", 0.8333, 0.0, 0.169], ["Si", 0.6667, 0.1667, 0.169], ["Si", 0.8333, 0.5, 0.169], ["Si", 0.0, 0.8333, 0.169], ["Si", 0.0, 0.3333, 0.169], ["C", 1.0, 0.5, 0.183], ["C", 0.1667, 0.8333, 0.183], ["C", 0.0, 0.0, 0.183], ["C", 0.1667, 0.3333, 0.183], ["C", 0.3333, 0.6667, 0.183], ["C", 0.3333, 0.1667, 0.183], ["C", 0.5, 0.5, 0.183], ["C", 0.6667, 0.8333, 0.183], ["C", 0.5, 1.0, 0.183], ["C", 0.6667, 0.3333, 0.183], ["C", 0.8333, 0.6667, 0.183], ["C", 0.8333, 0.1667, 0.183], ["Si", 1.0, 0.5, 0.2253], ["Si", 0.1667, 0.8333, 0.2253], ["Si", 0.0, 0.0, 0.2253], ["Si", 0.1667, 0.3333, 0.2253], ["Si", 0.3333, 0.6667, 0.2253], ["Si", 0.3333, 0.1667, 0.2253], ["Si", 0.5, 0.5, 0.2253], ["Si", 0.6667, 0.8333, 0.2253], ["Si", 0.5, 1.0, 0.2253], ["Si", 0.6667, 0.3333, 0.2253], ["Si", 0.8333, 0.6667, 0.2253], ["Si", 0.8333, 0.1667, 0.2253], ["C", 0.1667, 0.6667, 0.2394], ["C", 0.3333, 0.0, 0.2394], ["C", 0.1667, 0.1667, 0.2394], ["C", 0.3333, 0.5, 0.2394], ["C", 0.5, 0.8333, 0.2394], ["C", 0.5, 0.3333, 0.2394], ["C", 0.6667, 0.6667, 0.2394], ["C", 0.8333, 0.0, 0.2394], ["C", 0.6667, 0.1667, 0.2394], ["C", 0.8333, 0.5, 0.2394], ["C", 0.0, 0.8333, 0.2394], ["C", 0.0, 0.3333, 0.2394], ["H", 0.1667, 0.6667, 0.2634], ["H", 0.3333, 0.0, 0.2634], ["H", 0.1667, 0.1667, 0.2634], ["H", 0.3333, 0.5, 0.2634], ["H", 0.5, 0.8333, 0.2634], ["H", 0.5, 0.3333, 0.2634], ["H", 0.6667, 0.6667, 0.2634], ["H", 0.8333, 0.0, 0.2634], ["H", 0.6667, 0.1667, 0.2634], ["H", 0.8333, 0.5, 0.2634], ["H", 0.0, 0.8333, 0.2634], ["H", 0.0, 0.3333, 0.2634], ["Ta", 0.9325, 0.7988, 0.7496], ["In", 0.596, 0.0553, 0.8802], ["O", 0.6578, 0.3327, 0.6479], ["O", 0.4741, 0.6465, 0.9094], ["N", 0.3353, 0.6566, 0.9624], ["O", 0.2131, 0.0383, 0.9087], ["O", 0.8948, 0.864, 0.8549], ["O", 0.3065, 0.6387, 0.6512], ["O", 0.6697, 0.8254, 0.9618], ["O", 0.5542, 0.9875, 0.758], ["N", 0.7043, 0.4553, 0.7901], ["In", 0.4246, 0.0995, 0.9314], ["O", 0.7045, 0.115, 0.8402], ["Ta", 0.9067, 0.22, 0.8299], ["N", 0.3198, 0.1638, 0.9617], ["N", 0.6263, 0.2379, 0.9044], ["In", 0.0432, 0.5084, 0.8773], ["O", 0.5075, 0.2359, 0.7513], ["O", 0.0087, 0.1212, 0.8219], ["O", 0.185, 0.4661, 0.6962], ["N", 0.1665, 0.3252, 0.9616], ["O", 0.4859, 0.58, 0.7592], ["Ta", 0.5456, 0.9523, 0.8057], ["O", 0.9802, 0.4977, 0.7082], ["O", 0.1599, 0.5007, 0.7571], ["O", 0.9924, 0.6603, 0.7629], ["O", 0.665, 0.8937, 0.7113], ["In", 0.2168, 0.7154, 0.7615], ["O", 0.3371, 0.0545, 0.7007], ["O", 0.8936, 0.7935, 0.9153], ["In", 0.4742, 0.6965, 0.8654], ["O", 0.1678, 0.8313, 0.9622], ["O", 0.8739, 0.1596, 0.7049], ["O", 0.8775, 0.494, 0.9085], ["O", 0.9682, 0.2926, 0.8674], ["O", 0.0157, 0.998, 0.651], ["O", 0.9916, 0.8909, 0.7901], ["O", 0.9712, 0.384, 0.8077], ["O", 0.2611, 0.6491, 0.8601], ["Ta", 0.1661, 0.6432, 0.6815], ["In", 0.2816, 0.4032, 0.7692], ["O", 0.8111, 0.6449, 0.6493], ["N", 0.3382, 0.2838, 0.798], ["Ta", 0.8557, 0.5374, 0.6767], ["O", 0.1986, 0.8239, 0.6505], ["In", 0.7734, 0.0549, 0.7466], ["O", 0.5297, 0.0242, 0.6511], ["O", 0.6701, 0.8697, 0.6512], ["O", 0.36, 0.1643, 0.6479], ["O", 0.3965, 0.9198, 0.9026], ["In", 0.8212, 0.8911, 0.814], ["Ta", 0.6938, 0.4122, 0.8789], ["O", 0.8254, 0.1623, 0.6495], ["Ta", 0.2871, 0.4928, 0.936], ["In", 0.8342, 0.9999, 0.9358], ["O", 0.9828, 0.4974, 0.9639], ["In", 0.9172, 0.549, 0.8069], ["O", 0.0049, 0.0788, 0.9045], ["O", 0.666, 0.9401, 0.9061], ["O", 0.8466, 0.299, 0.7497], ["O", 0.4379, 0.9265, 0.8448], ["Ta", 0.5257, 0.296, 0.804], ["O", 0.8294, 0.1644, 0.9622], ["O", 0.1024, 0.2461, 0.7443], ["In", 0.003, 0.6804, 0.9369], ["O", 0.7714, 0.8442, 0.7601], ["Ta", 0.2319, 0.822, 0.8538], ["O", 0.1173, 0.7218, 0.8217], ["O", 0.199, 0.3337, 0.6486], ["O", 0.643, 0.5388, 0.8935], ["N", 0.9843, 0.5099, 0.6514], ["O", 0.0066, 0.0192, 0.9629], ["O", 0.6041, 0.8114, 0.83], ["O", 0.2988, 0.34, 0.9118], ["In", 0.1277, 0.9449, 0.68], ["O", 0.0936, 0.7596, 0.8865], ["O", 0.4936, 0.506, 0.6469], ["O", 0.8207, 0.6496, 0.9641], ["O", 0.1526, 0.5119, 0.9143], ["O", 0.0195, 0.7182, 0.6905], ["Ta", 0.6911, 0.0251, 0.6768], ["O", 0.6462, 0.3269, 0.9649], ["Ta", 0.3509, 0.4507, 0.6768], ["Ta", 0.6167, 0.6969, 0.7306], ["O", 0.192, 0.9826, 0.8492], ["O", 0.5026, 0.1094, 0.8028], ["O", 0.0347, 0.9368, 0.7224], ["O", 0.5071, 0.0046, 0.9631], ["O", 0.4832, 0.6186, 0.6988], ["Ta", 0.026, 0.921, 0.8864], ["O", 0.4069, 0.3256, 0.6944], ["O", 0.387, 0.7841, 0.793], ["O", 0.2741, 0.7571, 0.7137], ["O", 0.5887, 0.1098, 0.7024], ["N", 0.7607, 0.6387, 0.7273], ["Ta", 0.0161, 0.3453, 0.7263], ["O", 0.5604, 0.3309, 0.8457], ["O", 0.2656, 0.9383, 0.7608], ["O", 0.76, 0.0398, 0.7939], ["In", 0.6613, 0.6391, 0.9346], ["Ta", 0.5063, 0.2216, 0.679], ["In", 0.7369, 0.425, 0.7448], ["O", 0.6841, 0.3853, 0.6993], ["In", 0.8031, 0.3245, 0.9401], ["O", 0.8602, 0.4921, 0.8524], ["Ta", 0.1832, 0.1756, 0.9355], ["In", 0.4744, 0.8298, 0.9355], ["O", 0.4872, 0.5043, 0.9622], ["Ta", 0.4306, 0.0474, 0.7385], ["In", 0.1711, 0.0739, 0.8087]]}, "definitions": "The barrier for holes is the channel's valence edge less the insulator's, and that for electrons is the insulator's conduction edge less the channel's. By our own rule, the glass's valence edge passes over one filled level for every 20 anions, which in oxides usually puts it 0.2 to 0.7 eV under the highest, and with nitrogen can put it further. Its conduction edge passes over up to as many empty levels that are spread over fewer than ten atoms.", "notes_on_the_results": {"known_limit": "Against 12 measured cases on GaN and SiC, ten of this method's conduction edges were within about 0.8 eV, as often high as low. MgO's was about 3 eV too low, and that of an oxide of Al and Ti 1.5 eV too high. So a change in the barrier for electrons between insulators was no better than predicting none. "}, "run_times": ["r²SCAN and HSE06 on the channel's crystal (8 atoms): 8 s on 16 vCPUs (Intel Xeon).", "melt, quench and vibrations of the glass with PET-MAD, 6 runs (105 atoms): 2,092 to 3,277 s each on 4 vCPUs (AMD EPYC).", "r²SCAN relaxation of the glass in the DFT code, 6 runs (105 atoms): 277 to 630 s each on 16 vCPUs (AMD EPYC, Intel Xeon).", "levels of the glass in the DFT code, once with HSE06 and twice with dielectric-dependent PBE0, 6 runs (105 atoms): 252 to 620 s each on 16 vCPUs (AMD EPYC, Intel Xeon).", "melt and quench of the insulator on the channel with PET-MAD, 10 runs (278 atoms): 960 to 1,869 s each on 16 vCPUs (AMD EPYC, Intel Xeon).", "r²SCAN relaxation of the stack in the DFT code, 10 runs (374 atoms): 170 to 599 s each on 16 vCPUs (AMD EPYC, Intel Xeon)."]}